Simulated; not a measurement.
{"fragment": "Ti(cyclo[CCHCHCHCHCH])", "formula": "TiC6H5", "face": "TiSi(210)", "about": "Part of a network of reactions for the thermal atomic layer deposition of TiSi on itself. The slab was cut from the crystal at rev-vdW-DF2's lattice (a = 6.520, b = 3.632, c = 4.994 Å), and is 8.2 Å thick, with its lowest 56% of atoms held and Si outermost. In rev-vdW-DF2 it had the lowest surface energy of 38 endings of 9 low-index faces that aren't polar, each in its smallest cell, at chemical potentials midway between those of the film's equilibria with its two neighbouring solids. In rev-vdW-DF2's tests of this slab with Cl, CO and an adatom, a finer k-mesh than the energies' moved an energy of adsorption by up to 0.005 eV (0.3%), a wider cell (where the site was the same) by 0.006 eV (0.4%), and more held layers by 0.03 eV (1.6%), where the percentages are of those energies' mean size.", "method": "Plane-wave PAW DFT. rev-vdW-DF2 made the structures and vibrations, from starts that learned potentials proposed, and r²SCAN+rVV10, optB88-vdW and RPBE are single points on those structures. optB88-vdW is close kin to rev-vdW-DF2, so their agreement shows little, and RPBE has no dispersion, so it binds large fragments too weakly. A star marks what is adsorbed. Each fragment is alone in its cell on a clean face, where a film that grows is crowded and rough. Energies are electronic, with no zero-point energy unless they say so. The slab is Ti32Si32, with its lowest 36 atoms held, in a cell of 0.97 nm² by 25 Å, with a dipole correction. Its k-mesh is 2×2 shifted for structures and 3×3 shifted for energies, which are extrapolated from a Gaussian smearing of 0.2 eV. Each energy had a search for lower electronic states. rev-vdW-DF2's also tested for a magnet, and the other methods have spin only where it found one. Free molecules and solids were relaxed in rev-vdW-DF2 too, in cells and meshes of their own, and each method has one cutoff for them and the slab. Atoms count as bonded within 1.22 times the sum of their covalent radii plus 0.1 Å, and hollows of different stacking aren't told apart. Wavenumbers are with the slab held still, so by the reduced mass the stretch of a bond to one of its atoms is too low, by up to about half where that atom is much the lighter.", "search": "The learned potential PET-MAD relaxed 112 starts, which were made by docking it at random sites. It then tried 96 changes to the lowest. Another learned potential relaxed 144 more starts. DFT relaxed 5 of the proposed structures.", "known_errors": ["Against 9 binding energies of H, O and small molecules on Ru, Rh and Ir, derived from measurements, the mean absolute error was 0.33 eV (29% of the mean size) in rev-vdW-DF2, 0.49 (43%) in r²SCAN+rVV10, 0.33 (29%) in optB88-vdW and 0.29 (25%) in RPBE. In rev-vdW-DF2, all of them were too strong. RPBE's error is mostly that of NH₃ and two alkanes, which it binds too weakly or not at all. In rev-vdW-DF2, 7 differences between them of over 0.2 eV (0.61 on average) were 25% off, and 100% had the right sign. So rev-vdW-DF2 missed our pass mark (0.2 eV and 25%, with differences under 50% off and 85% right in sign). Trends between faces are barely tested. No measured case had a halogen, a precursor or a large ligand, or was on Mo or a compound.", "In all 26 whole reactions that were checked against tabulated enthalpies (of metal halides, carbonyls and RuO₄), all four methods put the way from the gaseous precursor to the film too far uphill, by a mean 1.6 to 1.9 eV a molecule (47% to 57% of the mean size). Their spread doesn't show this error, and how it's shared among the steps is unknown.", "A random 75 early fragments were searched again, about three times as hard and from another seed. In rev-vdW-DF2 that found a state over 0.1 eV lower (3% of a mean formation energy) in 6 of them, by at most 0.8 eV. The larger ones among them had had about 50 to 65 starts on PET-MAD, where later ones have 112."], "first_starts_that_became_something_else_on_PET-MAD": {"TiH(cyclo[CCCHCHCHCH])*": 4, "TiH(cyclo[CCHCCHCHCH])*": 1, "Ti(cyclo[CH(CHC)CHCHCH])*": 1}, "formation_energy_eV": {"reaction": "Ti(solid) + 6 CH4(g) → Ti(cyclo[CCHCHCHCHCH])* + 9.5 H2(g)", "rev-vdW-DF2": 5.27, "r²SCAN+rVV10": 6.1, "optB88-vdW": 5.34, "RPBE": 7.21, "range": "1.94 eV, 32% of their mean size (0.83 eV without RPBE)", "signs": "agree"}, "in_rev-vdW-DF2": {"bonded": "Ti to 2 Si and 3 Ti; C to 1 Si and 2 Ti; C to 1 Ti (×2)", "bonds_to_the_slab_Å": {"Ti1–Si(s)": [2.45, 2.78], "Ti1–Ti(s)": [2.86, 3.0, 3.2], "C2–Si(s)": [1.93], "C2–Ti(s)": [2.43, 2.6], "C3–Ti(s)": [2.31], "C11–Ti(s)": [2.44]}, "own_bonds_Å": {"Ti1–C2": 2.36, "Ti1–C3": 2.21, "C2–C3": 1.46, "Ti1–C5": 2.26, "C3–C5": 1.44, "Ti1–C7": 2.32, "C5–C7": 1.41, "Ti1–C9": 2.26, "C7–C9": 1.41, "Ti1–C11": 2.22, "C2–C11": 1.45, "C9–C11": 1.44}, "bader_charge_e": -0.57, "bader_charges_e": {"Ti1": 1.21, "C2": -0.89, "C3": -0.34, "C5": -0.16, "C7": -0.12, "C9": -0.16, "C11": -0.32}, "work_function_eV": {"clean": 4.59, "with_it": 3.87}, "d_band_centre_of_the_bonded_atoms_when_clean_eV": 1.03, "largest_move_of_a_slab_atom_Å": 0.39, "wavenumbers_cm-1": "79 118 131 179 215 221 333 365 376 382 419 567 594 626 715 740 791 803 874 917 976 985 1001 1100 1114 1189 1294 1331 1335 1413 1437 2814 2869 3089 3104 3109", "poses_and_their_eV_above_it_on_the_structures_mesh": [["Ti to 2 Si and 3 Ti; C to 1 Si and 2 Ti; C to 1 Ti (×2)", 0.0], ["Ti to 2 Si and 2 Ti; C to 1 Si and 2 Ti; C to 1 Ti (×2)", 0.17], ["Ti to 2 Si and 3 Ti; C to 1 Si and 2 Ti; C to 1 Ti (×2)", 0.36], ["Ti to 2 Si and 2 Ti; C to 1 Si and 1 Ti; C to 1 Ti", 0.49], ["Ti to 2 Si and 3 Ti; C to 1 Ti", 0.69]], "structure_Å": "Ti1 0.00 0.00 1.37; C2 0.96 2.15 1.30; C3 -0.36 2.11 1.92; H4 -1.07 2.94 1.72; C5 -0.59 1.32 3.11; H6 -1.56 1.37 3.60; C7 0.42 0.47 3.61; H8 0.22 -0.15 4.48; C9 1.63 0.31 2.90; H10 2.41 -0.38 3.24; C11 1.88 1.12 1.73; H12 2.92 1.15 1.34; Si(s) -0.30 -0.26 -1.04; Ti(s) 2.01 0.85 -0.69; Ti(s) -0.82 2.14 -0.35; Ti(s) 1.46 -2.21 -0.42; Si(s) -1.11 -2.23 0.12; Si(s) 1.38 3.58 0.08"}, "run_times": ["a search for a fragment's poses with the learned potential PET-MAD (76 atoms): 601 s on 16 vCPUs (Intel Xeon).", "relaxations with a learned potential, and not DFT (76 atoms): 9 s on one shared H100.", "rev-vdW-DF2 relaxation of a slab, 6 runs (64 to 76 atoms): 52 to 493 s each on 16 vCPUs (AMD EPYC, Intel Xeon).", "rev-vdW-DF2 single point on a slab, with a search for lower electronic states, 3 runs (64 to 76 atoms): 60 to 583 s each on 16 vCPUs (AMD EPYC, Intel Xeon).", "r²SCAN+rVV10 single point on a slab, with a search for lower electronic states, 2 runs (64 to 76 atoms): 81 to 346 s each on 16 vCPUs (AMD EPYC, Intel Xeon).", "optB88-vdW single point on a slab, with a search for lower electronic states, 2 runs (64 to 76 atoms): 63 to 72 s each on 16 vCPUs (Intel Xeon).", "RPBE single point on a slab, with a search for lower electronic states, 2 runs (64 to 76 atoms): 32 to 47 s each on 16 vCPUs (Intel Xeon).", "rev-vdW-DF2 force constants of an adsorbate by finite differences in the DFT code, 2 runs (76 atoms): 517 to 1,522 s each on 16 vCPUs (Intel Xeon)."]}